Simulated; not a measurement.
{"material": "amorphous SiO₂/largely crystalline HfO₂ with an oxide layer of 75% V and 25% Zr", "family": "dipole layers between amorphous silica and largely crystalline hafnia", "design": {"dopant": "Zr", "codopant": "V", "share": 75}, "added_cations_1e14_per_cm2": {"V": 5.44, "Zr": 1.81}, "method": "Learned potentials made this structure. NEP89 quenched the two films, and PET-MAD relaxed them, and then, with every mass set to 25 u, melted the middle of the stack at 5000 K, held it at 3200 K for 4.5 ps, cooled it to 1400 K in 9 ps and then to 100 K, and relaxed it. r²SCAN at 500 eV (PAW, Γ point, dipole correction) then relaxed it for up to 12 steps, towards 0.12 eV/Å. Atoms tagged 0 stayed where the potentials put them, and those tagged 2 moved as one body. The undoped stacks' and crystalline oxides' values were calculated beforehand in the DFT code, with the same PAW files. A threshold shift is the vacuum step of a blank, which is the same stack with a layer of HfO₂, less this stack's.", "check_against_measurements": "This method missed its check: for six elements, differences between mean shifts were 0.32 V off, where 0.25 was allowed and predicting no change gives 0.44. That supports a large change's direction, and not its size. The other quantities are unchecked. No measured shift was compared for V. No measured shift was compared for Zr.", "limits": "There is no silicon channel, gate metal or fixed charge, and the layer was put at the interface by hand. The potentials have no explicit long-range electrostatics. PET-MAD's energies favour large dipoles more than r²SCAN's do, so it probably exaggerates differences between layers. The slab's free faces can set its gap. The melt's height is fixed by an assumed volume for each oxide, which the added thickness mostly repeats.", "note": "This is one small glass. Its step scatters from glass to glass by 0.6 to 1.2 V, depending on the layer, so only the mean of many is a prediction. A state's shares are as the DFT code divides it among the atoms, and another division would give other shares.", "zero_of_the_shifts": "The blank only adds HfO₂ to HfO₂, which should shift nothing, yet its vacuum step lies 0.26 ± 0.05 V from that of the stack with no layer, for an unknown cause. So the zero of these shifts is unsure by about that much, and those from the blank were mostly more negative than the measured ones. This layer's mean shift is negative from the blank and positive from the stack with no layer, so the calculation doesn't show which way it moves a threshold.", "threshold_shift_of_all_cells_V": {"mean": -0.141, "standard_error": 0.065, "cells": 125, "mean_from_the_stack_with_no_layer": 0.126}, "r2SCAN": {"vacuum_step_hafnia_less_silica_eV": -0.883, "slab_gap_eV": 1.722, "highest_filled_state_shares": {"Si": 0.0, "O": 0.95, "Hf": 0.04, "Zr": 0.0, "V": 0.01}, "lowest_empty_state_shares": {"Si": 0.03, "O": 0.22, "Hf": 0.0, "Zr": 0.0, "V": 0.75}, "threshold_shift_V": -0.645, "largest_force_left_eV_per_angstrom": 0.111, "dopants": {"V": {"effective_coordination_number": 3.54, "oxygen_bond_angstrom": 1.71, "share_of_its_oxygens_on_Si": 0.26, "share_of_its_oxygens_on_Hf": 0.48}, "Zr": {"effective_coordination_number": 5.28, "oxygen_bond_angstrom": 2.084, "share_of_its_oxygens_on_Si": 0.25, "share_of_its_oxygens_on_Hf": 0.67}}, "Si_O_Si_bridges": 43, "oxygens_on_one_Si": 10, "O_O_bonds": 0}, "structure_from_the_learned_potentials": {"cell_angstrom": [10.5, 10.5, 30.0], "elements": "Si O O O O O O O O O Si O Si O O Si Si Si O O O O Si O O O O O Si O O Si O O O Si Si O O O O O O O O Si O Si O O Si Si Si O Si Si Si Si O O Si O O Si O O O Si O O Si O O O Hf Hf Hf O O Hf Hf O O O O Hf O O O Hf O O Hf O O O Hf O O Hf Hf Hf O Hf O O O O Hf O Hf O O O Hf Hf O O O O Hf O Hf O Hf O O O O Hf O O O O O O O Hf O O O O Hf Hf Zr V O O O O O O O O V O V O O O O V O V O O V O Zr O O", "tags": "101111111000101100001001001001001111110001001000101111111000110011000111211211111111222211121212121221211221222221112122212122121222112111211222111111111111111111111111111", "positions_angstrom": [[7.025, 3.634, 12.412], [1.604, 3.578, 8.712], [9.148, 1.64, 9.547], [10.019, 2.706, 11.811], [9.403, 6.104, 11.999], [8.271, 9.83, 10.075], [10.219, 7.872, 14.708], [4.008, 3.465, 11.943], [2.468, 9.35, 12.922], [5.848, 6.997, 9.075], [1.526, 3.075, 7.179], [8.261, 9.441, 5.448], [9.11, 2.892, 10.509], [1.726, 1.472, 7.114], [0.581, 6.207, 9.748], [3.386, 5.836, 14.668], [8.939, 3.014, 6.094], [4.393, 4.19, 7.121], [9.164, 0.213, 7.571], [5.529, 4.785, 6.063], [4.176, 0.808, 12.124], [5.599, 0.946, 6.277], [9.341, 0.075, 5.953], [0.243, 8.523, 17.216], [7.541, 5.536, 7.632], [2.897, 3.779, 6.516], [6.129, 9.043, 14.702], [0.413, 10.182, 5.692], [8.28, 0.438, 8.892], [2.937, 5.526, 13.15], [4.138, 5.215, 8.354], [7.196, 8.347, 6.08], [1.764, 4.414, 11.102], [10.178, 8.363, 11.015], [9.797, 0.159, 12.232], [0.13, 1.485, 12.636], [2.993, 9.333, 8.869], [6.087, 2.498, 13.006], [1.435, 9.415, 7.932], [3.192, 10.084, 6.043], [8.231, 4.339, 5.391], [9.794, 4.136, 9.766], [5.116, 2.912, 7.817], [6.744, 0.899, 8.606], [8.44, 6.813, 9.762], [7.1, 5.345, 6.073], [7.702, 2.66, 7.118], [7.386, 6.855, 8.576], [2.722, 9.995, 10.322], [7.171, 6.848, 5.392], [0.857, 4.574, 9.785], [4.331, 6.494, 9.311], [4.488, 2.215, 12.86], [7.592, 3.174, 10.979], [2.757, 0.041, 11.863], [9.826, 6.846, 10.582], [9.043, 9.455, 11.464], [1.708, 10.411, 6.675], [7.702, 8.119, 7.61], [9.097, 1.572, 5.302], [3.605, 2.88, 15.786], [4.57, 2.435, 16.984], [4.488, 10.1, 8.272], [6.295, 1.896, 7.415], [3.351, 7.753, 8.964], [1.65, 1.206, 12.158], [5.653, 8.899, 6.098], [4.717, 10.113, 6.663], [10.487, 3.394, 6.605], [3.898, 2.168, 14.353], [3.194, 4.845, 11.721], [3.963, 5.927, 10.785], [4.742, 5.898, 24.697], [1.223, 5.828, 20.988], [5.939, 7.455, 16.125], [6.181, 9.401, 23.171], [0.039, 2.23, 19.287], [3.747, 2.364, 20.526], [8.012, 8.811, 12.532], [7.77, 0.801, 20.569], [2.633, 7.434, 17.296], [6.566, 0.805, 18.987], [9.021, 2.467, 20.656], [8.994, 5.723, 20.9], [2.3, 5.9, 24.646], [0.93, 2.4, 23.165], [9.993, 9.4, 24.697], [5.066, 0.651, 22.88], [6.431, 5.816, 21.041], [5.281, 5.929, 19.248], [9.409, 0.231, 19.535], [10.315, 7.65, 22.883], [3.068, 7.949, 20.778], [5.067, 7.649, 22.884], [3.759, 6.011, 20.669], [10.316, 4.151, 22.881], [0.365, 9.38, 19.167], [2.3, 2.4, 24.639], [4.099, 4.25, 19.009], [8.846, 4.148, 24.274], [6.184, 2.4, 23.176], [7.817, 4.118, 20.546], [9.993, 5.899, 24.697], [7.895, 7.398, 20.503], [1.368, 6.168, 18.009], [5.066, 4.149, 22.883], [2.342, 0.648, 22.684], [7.128, 6.828, 18.805], [0.931, 5.901, 23.171], [2.3, 9.404, 24.644], [3.594, 4.148, 24.272], [7.551, 2.403, 24.653], [7.594, 4.145, 22.69], [2.958, 9.016, 16.083], [2.657, 4.207, 20.523], [0.031, 5.712, 19.354], [7.594, 0.655, 22.69], [1.216, 2.252, 21.068], [7.593, 7.65, 22.689], [4.741, 9.399, 24.695], [3.594, 0.648, 24.269], [2.292, 8.482, 18.991], [6.18, 5.899, 23.173], [6.615, 4.116, 18.799], [3.595, 7.648, 24.273], [7.551, 9.403, 24.644], [6.935, 9.365, 20.681], [2.344, 4.151, 22.685], [1.215, 9.399, 21.05], [8.845, 7.649, 24.273], [9.994, 2.398, 24.694], [10.315, 0.649, 22.879], [8.192, 4.101, 13.513], [9.148, 4.23, 18.819], [4.742, 2.397, 24.698], [6.462, 2.462, 20.984], [1.409, 0.699, 18.994], [2.679, 0.649, 20.614], [7.551, 5.901, 24.646], [3.876, 9.646, 21.268], [4.486, 6.741, 17.472], [2.343, 7.649, 22.689], [0.931, 9.4, 23.169], [8.846, 0.649, 24.274], [1.707, 8.775, 14.661], [7.877, 4.699, 17.351], [1.179, 3.903, 19.185], [5.769, 9.136, 17.552], [2.156, 6.733, 15.286], [4.912, 8.042, 19.68], [4.172, 0.312, 18.976], [6.547, 5.226, 12.186], [7.641, 6.802, 14.26], [8.035, 3.429, 16.459], [0.589, 1.593, 15.78], [8.034, 8.333, 16.212], [9.6, 7.613, 16.286], [9.341, 6.027, 16.897], [6.729, 5.64, 16.48], [4.717, 6.726, 14.744], [2.065, 2.421, 16.131], [8.01, 5.782, 13.032], [8.3, 0.046, 14.623], [5.473, 9.662, 19.084], [3.563, 4.477, 15.531], [10.187, 1.854, 17.177], [7.763, 9.088, 14.339], [0.85, 10.477, 15.458], [5.087, 2.411, 18.93], [0.007, 2.043, 14.166], [9.719, 7.757, 19.621]]}, "structure_after_r2SCAN": {"cell_angstrom": [10.5, 10.5, 30.0], "elements": "Si O O O O O O O O O Si O Si O O Si Si Si O O O O Si O O O O O Si O O Si O O O Si Si O O O O O O O O Si O Si O O Si Si Si O Si Si Si Si O O Si O O Si O O O Si O O Si O O O Hf Hf Hf O O Hf Hf O O O O Hf O O O Hf O O Hf O O O Hf O O Hf Hf Hf O Hf O O O O Hf O Hf O O O Hf Hf O O O O Hf O Hf O Hf O O O O Hf O O O O O O O Hf O O O O Hf Hf Zr V O O O O O O O O V O V O O O O V O V O O V O Zr O O", "tags": "101111111000101100001001001001001111110001001000101111111000110011000111211211111111222211121212121221211221222221112122212122121222112111211222111111111111111111111111111", "positions_angstrom": [[7.085, 3.599, 12.327], [1.604, 3.578, 8.712], [9.206, 1.621, 9.496], [10.123, 2.669, 11.737], [9.57, 6.076, 11.923], [8.257, 9.834, 10.073], [10.298, 7.753, 14.613], [4.06, 3.4, 11.796], [2.575, 9.276, 12.869], [5.848, 6.997, 9.075], [1.526, 3.075, 7.179], [8.261, 9.441, 5.448], [9.178, 2.863, 10.462], [1.726, 1.472, 7.114], [0.612, 6.211, 9.635], [3.475, 5.71, 14.636], [8.939, 3.014, 6.094], [4.393, 4.19, 7.121], [9.164, 0.213, 7.571], [5.529, 4.785, 6.063], [4.25, 0.758, 12.041], [5.599, 0.946, 6.277], [9.341, 0.075, 5.953], [0.326, 8.354, 17.118], [7.541, 5.536, 7.632], [2.897, 3.779, 6.516], [6.267, 8.863, 14.638], [0.413, 10.182, 5.692], [8.28, 0.438, 8.892], [3.03, 5.388, 13.13], [4.138, 5.215, 8.354], [7.196, 8.347, 6.08], [1.781, 4.444, 11.075], [10.241, 8.38, 10.886], [9.84, 0.137, 12.174], [0.192, 1.444, 12.589], [2.996, 9.323, 8.851], [6.14, 2.48, 12.929], [1.435, 9.415, 7.932], [3.192, 10.084, 6.043], [8.231, 4.339, 5.391], [9.813, 4.144, 9.742], [5.116, 2.912, 7.817], [6.744, 0.899, 8.606], [8.447, 6.806, 9.759], [7.1, 5.345, 6.073], [7.702, 2.66, 7.118], [7.386, 6.855, 8.576], [2.722, 9.978, 10.294], [7.171, 6.848, 5.392], [0.874, 4.586, 9.761], [4.335, 6.495, 9.302], [4.549, 2.178, 12.753], [7.652, 3.106, 10.912], [2.824, -0.008, 11.834], [9.884, 6.855, 10.499], [9.098, 9.429, 11.41], [1.708, 10.411, 6.675], [7.702, 8.119, 7.61], [9.097, 1.572, 5.302], [3.678, 2.766, 15.715], [4.663, 2.276, 16.878], [4.488, 10.1, 8.272], [6.295, 1.896, 7.415], [3.356, 7.745, 8.938], [1.72, 1.148, 12.161], [5.653, 8.899, 6.098], [4.717, 10.113, 6.663], [10.487, 3.394, 6.605], [3.954, 2.142, 14.24], [3.243, 4.793, 11.666], [3.994, 5.923, 10.775], [4.814, 5.709, 24.582], [1.289, 5.652, 20.868], [6.039, 7.314, 16.082], [6.253, 9.212, 23.056], [0.102, 2.049, 19.203], [3.805, 2.186, 20.414], [8.137, 8.706, 12.488], [7.828, 0.62, 20.458], [2.725, 7.297, 17.217], [6.63, 0.624, 18.878], [9.077, 2.291, 20.547], [9.06, 5.543, 20.776], [2.372, 5.711, 24.531], [1.002, 2.211, 23.051], [10.064, 9.211, 24.582], [5.138, 0.462, 22.765], [6.498, 5.632, 20.92], [5.34, 5.739, 19.146], [9.468, 0.05, 19.44], [10.387, 7.461, 22.768], [3.13, 7.779, 20.672], [5.139, 7.46, 22.769], [3.816, 5.843, 20.549], [10.388, 3.962, 22.766], [0.429, 9.204, 19.073], [2.372, 2.211, 24.524], [4.153, 4.067, 18.906], [8.918, 3.96, 24.16], [6.255, 2.211, 23.061], [7.879, 3.94, 20.435], [10.064, 5.71, 24.582], [7.955, 7.222, 20.386], [1.466, 6.031, 17.937], [5.138, 3.96, 22.768], [2.414, 0.459, 22.569], [7.18, 6.669, 18.688], [1.003, 5.712, 23.056], [2.372, 9.215, 24.529], [3.666, 3.958, 24.157], [7.623, 2.214, 24.538], [7.666, 3.956, 22.575], [3.031, 8.903, 16.016], [2.716, 4.037, 20.408], [0.093, 5.539, 19.237], [7.666, 0.466, 22.576], [1.282, 2.065, 20.951], [7.665, 7.461, 22.574], [4.813, 9.21, 24.58], [3.666, 0.459, 24.154], [2.368, 8.348, 18.891], [6.252, 5.71, 23.058], [6.675, 3.949, 18.672], [3.667, 7.459, 24.158], [7.623, 9.214, 24.529], [6.976, 9.186, 20.58], [2.416, 3.962, 22.57], [1.281, 9.212, 20.939], [8.917, 7.46, 24.158], [10.066, 2.209, 24.58], [10.387, 0.46, 22.764], [8.299, 4.031, 13.385], [9.202, 4.059, 18.693], [4.813, 2.208, 24.583], [6.523, 2.291, 20.857], [1.462, 0.52, 18.883], [2.744, 0.471, 20.502], [7.623, 5.712, 24.531], [3.949, 9.469, 21.15], [4.569, 6.576, 17.38], [2.415, 7.46, 22.574], [1.003, 9.211, 23.054], [8.918, 0.46, 24.159], [1.798, 8.664, 14.589], [7.953, 4.523, 17.254], [1.232, 3.727, 19.077], [5.835, 8.991, 17.466], [2.234, 6.617, 15.22], [4.975, 7.868, 19.574], [4.231, 0.14, 18.865], [6.659, 5.202, 12.102], [7.842, 6.667, 14.194], [8.116, 3.258, 16.35], [0.654, 1.467, 15.705], [8.146, 8.182, 16.164], [9.699, 7.436, 16.196], [9.431, 5.861, 16.817], [6.846, 5.492, 16.348], [4.816, 6.586, 14.694], [2.15, 2.257, 16.053], [8.155, 5.717, 12.917], [8.394, -0.078, 14.585], [5.532, 9.491, 19.004], [3.618, 4.372, 15.533], [10.238, 1.705, 17.083], [7.906, 8.947, 14.305], [0.894, 10.351, 15.356], [5.154, 2.228, 18.832], [0.051, 1.984, 14.121], [9.767, 7.596, 19.517]]}, "run_times": ["melt and quench of 2 cells with the learned potential PET-MAD, 64 runs (171 atoms): 2,370 to 6,006 s each on 4 vCPUs (AMD EPYC, Intel Xeon).", "r²SCAN relaxation, 128 runs (171 atoms): 114 to 1,258 s each on 16 vCPUs (AMD EPYC, Intel Xeon).", "HSE06 single point, 3 runs (171 atoms): 1,173 to 1,382 s each on 16 vCPUs (Intel Xeon)."]}